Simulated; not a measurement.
{"formula": "MnScInSe3", "space_group": "P2_1/m", "property": "refractive index and optical absorption", "method": {"name": "r²SCAN+rVV10 by independent particles, moved to HSE06's gap, without excitons, local fields, phonons or spin–orbit coupling", "program": "dft", "known_error": "We have no test on magnets, and in our tests on 54 other crystals with direct gaps over 1.2 eV, it missed the refractive index measured below the gap by 3% on average."}, "notes": ["In a magnet one shift for all transitions is crude, and those within an ion's own shell, which colour many such crystals, are missing.", "Spin–orbit coupling, which is left out, may change the gap and this spectrum.", "The onsets share the error of HSE06's gap. In our tests on eight chalcogenides of divalent manganese, HSE06 missed the measured gap by 0.3 eV on average, and was about 1 eV too narrow in the one oxide.", "Coordinates of k are in the reciprocal axes of the conventional cell.", "The remaining notes are on the crystal's structure and ground state.", "Without a U, the gap in r²SCAN+rVV10 of a compound with moments on an open d shell can be several times too narrow.", "r²SCAN+rVV10 can choose the wrong magnetic order, or give one to a crystal that really has none."], "caution": "Some of these results are doubtful; see the notes after them.", "values": {"refractive_index_at_long_wavelengths": 2.87, "electronic_permittivity": 8.26, "refractive_index_at_589_nm": 3.41, "refractive_index_at_589_nm_by_polarisation": {"at 4° from c": 3.35, "nearly perpendicular to the bc plane": 3.44, "along b": 3.44}, "birefringence_at_long_wavelengths": 0.07, "birefringence_at_589_nm": 0.091, "abbe_number": null, "onset_of_direct_absorption_at_1_per_μm_eV": 2.05, "onset_above_band_gap_eV": 0.72, "onset_of_direct_absorption_at_10_per_μm_eV": 2.47, "direct_absorption_at_589_nm_per_μm": 1.4, "efficiency_of_an_ideal_solar_cell_0.5_μm_thick_by_direct_absorption_percent": 12.8}, "structure": {"cell": {"a": 7.825, "b": 3.919, "c": 10.546, "beta": 109.54}, "sites": [["Mn", "2e", 0.0531, 0.25, 0.1101], ["Sc", "2e", 0.6887, 0.25, 0.6356], ["In", "2e", 0.2831, 0.25, 0.7858], ["Se", "2e", 0.0671, 0.25, 0.3483], ["Se", "2e", 0.5586, 0.25, 0.3695], ["Se", "2e", 0.7597, 0.25, 0.9193]], "relaxed_in": "r²SCAN+rVV10", "starting_structure": "a calculated one from the Open Quantum Materials Database"}, "ground_state": {"method": "r²SCAN+rVV10", "program": "dft", "energy_above_hull_meV_per_atom": 71, "magnetic_order": "antiferromagnetic"}, "notes_on_the_results": {"notes": ["Every transition is moved up by 0.56 eV, which makes the least direct gap 1.84 eV, as in HSE06. The band gap in HSE06 is 1.33 eV, and without phonons nothing is absorbed between the two.", "The transition across r²SCAN+rVV10's least direct gap, at the zone-boundary point k = (0, 0, 0.5), is weak: its Kane energy 2|p|²/m is 0.03 eV, as a mean over polarisations. The first transition at that point whose mean Kane energy is 1 eV or more lies 0.67 eV higher.", "Some polarisation reaches 1 per μm at 1.99 eV, and at 2.16 eV all of them do, a spread of 0.17 eV. The first polarisation lies at 20° from a and the last at 37° from c, 88° apart.", "Up to 9 eV, the mean ε₂, smoothed by 0.1 eV, has a peak of 11 at 4.1 eV.", "Light of 589 nm lies above the direct gap, so the index there is the real part of a complex one, which we haven't tested and which can change fast with the wavelength. The mean index rises by 0.4593 from 656 to 486 nm, for an Abbe number of 5.3, which doesn't count, since the crystal absorbs at or near those wavelengths.", "Sunlight (AM1.5G) offers 35.2 mA/cm² above the band gap of 1.33 eV, of which a film 500 nm thick on a mirror, with no reflection at its front, absorbs 13.8 by direct transitions. With only the radiative loss of a perfect absorber with that gap, a film's efficiency would be 12.8%. With so indirect a gap a real film also absorbs with a phonon's help, as silicon does, and could be far more efficient."]}, "run_times": {"this_property": ["HSE06 single point with band energies (12 atoms, 30 k-points, bands at 9 k-points, spin-polarised): 89 s on 16 vCPUs (Intel Xeon).", "PBEsol+U single point (12 atoms, 12 k-points, spin-polarised): 12 s on 4 vCPUs (Intel Xeon).", "HSE06 single point (12 atoms, 30 k-points, spin-polarised): 60 s on 16 vCPUs (Intel Xeon).", "r²SCAN+rVV10 single point with independent-particle optics (12 atoms, 120 k-points, 60-point k-mesh for the optics, 163 bands, k·p interpolation between the k-points, spin-polarised): 1.7 min on 16 vCPUs (Intel Xeon).", "r²SCAN+rVV10 single point with independent-particle optics (12 atoms, 120 k-points, 1 k-point for the optics, 39 empty bands, spin-polarised): 2.8 min on 16 vCPUs (Intel Xeon).", "Together these used 1.9 vCPU-hours."]}}